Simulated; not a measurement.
{"formula": "GaS", "space_group": "P6_3/mmc", "property": "vacancy", "of": {"defect": "Ga vacancy", "charge": 0}, "method": {"name": "r²SCAN+rVV10 supercell, relaxed in a fixed cell", "program": "dft", "known_error": "In 25 pure metals the vacancy's energy was 0.3 eV from the measured one on average and up to 1.1 eV off, and five vacancies other than O's in compounds with a gap were 0.2 to 1.1 eV too low; no alloy or metallic compound was checked, and of magnetic compounds only two oxides, whose O vacancies were 0.3 and 0.9 eV too high."}, "notes": ["It is in a supercell of 72 atoms that repeats every 10.7 Å.", "In the compound the chemical potential of Ga is at most its element's, and wherever it is lower, the vacancy costs less by as much.", "This functional tends to spread holes that may really be localised, with a distortion and a deep level, and no starting structure was made to localise a single one.", "Only the neutral defect was calculated, though in a crystal with a gap a charged one may cost less.", "The remaining notes are on the crystal's structure and ground state.", "The gap in r²SCAN+rVV10 is typically 20 to 30% too narrow, by our tests."], "values": {"formation_energy_with_its_atom_put_in_its_element_eV": 3.39, "the_same_with_no_atom_moved_eV": 4.47, "element_as": "α-Ga (space group Cmce)", "change_of_net_moment_muB": null}, "structure": {"cell": {"a": 3.579, "c": 15.566}, "sites": [["Ga", "4f", "1/3", "2/3", 0.1717], ["S", "4f", "1/3", "2/3", 0.6029]], "relaxed_in": "r²SCAN+rVV10", "starting_structure": "a measured one from the Crystallography Open Database"}, "ground_state": {"method": "r²SCAN+rVV10", "program": "dft", "energy_above_hull_meV_per_atom": 0, "magnetic_order": "none"}, "notes_on_the_results": {"notes": ["Relaxing moves the nearest atoms: 3 S by 0.36 Å inwards; 1 Ga by 1.23 Å inwards. The distances that shorten by 0.4 Å or more, to under 3.6 Å, are 3 Ga–S from 4.07 to 2.63 Å.", "It has no moment in this cell, where both spins share an odd number of electrons equally, though a lone vacancy would have at least one unpaired. The crystal's gap in r²SCAN+rVV10 is 1.86 eV, and the vacancy leaves 2.0 empty states in it, about 1.5 eV above the valence band, and 1.0 holes in the valence band or near it. Electrons or holes crowd the band of so small a cell, and an estimate of that, 0.07 eV, has been taken off the energy.", "A learned potential (PET-OMat) gave DFT its first guess. It also pushed the atoms around this vacancy to look for other minima, and the lowest that it reached in that way led DFT to the form that counts. Such a search can miss a still lower one. A further starting structure for DFT had a new bond between two of the vacancy's anions. That gave no clearly lower form. Also relaxed: the same site from its first guess, 0.19 eV higher (its largest move is Ga's 0.80 Å)."]}, "run_times": {"this_property": ["The learned potential PET-OMat, relaxations of a supercell with a vacancy (71 atoms, 1 defect position): 68 s on 16 vCPUs (AMD EPYC).", "r²SCAN+rVV10 relaxation in a fixed cell, 5 runs (2×2×2 k-mesh): from 25 s (71 atoms, 4 steps) to 2.3 min (71 atoms, 10 steps) on 16 vCPUs, summing to 5.0 min.", "r²SCAN+rVV10 single point, 11 runs (71 atoms): from 18 s (2×2×2 k-mesh) to 64 s (2×2×2 k-mesh, spin-polarised) on 16 vCPUs (AMD EPYC), summing to 7.8 min.", "r²SCAN+rVV10 single point, 2 runs (8 atoms): 5 s (72 k-points) and 8 s (162 k-points) on 4 vCPUs (AMD EPYC).", "Together these used 3.7 vCPU-hours.", "Its runs, timed or not, include those on the perfect crystal, but not any shared ones behind its element's energy."]}}